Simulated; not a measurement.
{"formula": "LiBr", "space_group": "Fm-3m", "property": "the elastic constants, and the bulk, shear and Young's moduli", "method": {"name": "small strains, starting from the crystal as relaxed in r²SCAN+D4", "program": "our DFT code", "run_in": "r²SCAN+D4", "as_run": ["Our DFT code strained the relaxed crystal, in r²SCAN+D4."], "in_general": "The cell is strained slightly along each independent direction, its atoms are relaxed, and the elastic constants are read from the stresses, in the ground state's own method and magnetic order. The moduli are Hill's means for a dense polycrystal at 0 K. They say how a perfect crystal gives at first, and nothing of when it yields or breaks. Our DFT code, VASP or ABINIT gives the forces and stresses, and our own scripts fit the constants to them. Outside our DFT code they also relax the atoms, and they correct VASP's stress for its cutoff."}, "notes": ["Our DFT code strained the relaxed crystal, in r²SCAN+D4."], "structure": {"cell": {"a": 5.454}, "sites": [["Li", "4a", 0, 0, 0], ["Br", "4b", 0.5, 0.5, 0.5]], "relaxed_in": "r²SCAN+D4", "starting_structure": "a measured one from the Crystallography Open Database"}, "values": {"bulk_modulus_in_GPa": 29, "shear_modulus_in_GPa": 19, "Young's_modulus_in_GPa": 48}, "notes_on_the_results": {"notes": ["Elastic constants in GPa (atoms relaxed under strains of about 1%): C₁₁ = 50.9, C₁₂ = 17.9, C₄₄ = 21.8.", "A polycrystal, by Hill's mean: bulk modulus 28.9 GPa, shear modulus 19.5 GPa, Young's modulus 47.7 GPa, Poisson's ratio 0.22.", "A scan of these strained cells with the program dftd4 found no sharp step in D4."]}, "run_times": {"this_calculation": ["Our DFT code, r²SCAN+D4 relaxation in a fixed cell for the elastic constants, 3 runs (2 atoms, 432 k-points, 1 step): 2 to 3 s each on 4 vCPUs (Intel Xeon), summing to 7 s.", "dftd4, D4 dispersion coefficients under strain (2 atoms): 1 s on 4 vCPUs (AMD EPYC).", "Together these used 32 vCPU-seconds."]}}